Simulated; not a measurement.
{"formula": "Li2MnTi2S6", "space_group": "C2/m", "property": "magnetic ground state among collinear orders", "method": {"name": "r²SCAN", "program": "dft", "known_error": "On insulators without a U in our tests, it told rightly whether a magnet has a net moment or is an antiferromagnet in 124 of 135, missed measured ordered moments by 0.4 μB on average, and gave an order to 9 of 22 that really have none. Its competing phases and elements may have used any of our builds. Put on one zero, their energies agreed within 0.13 meV per atom in nine of ten, but about one magnetic run in fifty ended in another state."}, "notes": ["The moments are spins alone, and a site's is that within a sphere whose radius is about 0.4 of its atom's shortest bond."], "caution": "Some of these results are doubtful; see the notes after them.", "structure": {"cell": {"a": 6.075, "b": 10.685, "c": 6.39, "beta": 108.38}, "sites": [["Li", "4g", 0, 0.1639, 0], ["Mn", "2c", 0, 0, 0.5], ["Ti", "4h", 0, 0.3337, 0.5], ["S", "4i", 0.2659, 0, 0.2712], ["S", "8j", 0.2471, 0.1746, 0.7297]], "relaxed_in": "r²SCAN", "starting_structure": "a calculated one from the Alexandria database"}, "values": {"magnetic_order": "ferromagnetic", "kind_of_order_is_decided_in_this_method": true, "net_moment_μB_per_formula_unit": 5.0, "magnetisation_T": 0.3, "site_moments_μB": {"Mn": 4.16, "Ti": 0.16}, "list_of_orders": [{"order": "spins opposed in all of the Mn–Mn pairs at 6.07 Å, half at 6.15 Å and all at 6.39 Å", "energy_meV_per_magnetic_atom": -2.1}, {"order": "spins opposed in all of the Mn–Mn pairs at 6.07 Å, half at 6.15 Å and none at 6.39 Å", "energy_meV_per_magnetic_atom": -1.8}, {"order": "spins opposed in none of the Mn–Mn pairs at 6.07 Å, all at 6.15 Å and all at 6.39 Å", "energy_meV_per_magnetic_atom": -0.1}, {"order": "spins opposed in none of the Mn–Mn pairs at 6.07 Å, all at 6.15 Å and none at 6.39 Å", "energy_meV_per_magnetic_atom": 0.0}, {"order": "parallel spins", "energy_meV_per_magnetic_atom": 0}]}, "ground_state": {"method": "r²SCAN", "program": "dft", "energy_above_hull_meV_per_atom": 12}, "notes_on_the_results": {"notes": ["By their coarse meshes of k-points, the list's energies can be several meV off.", "This is the lowest state found from six collinear starts. The list's distances and energies, per Mn, are from rougher runs with fewer k-points, on the structure relaxed from parallel spins. With the full k-points, and relaxed only where that promised a gain, the best other state lies 1.4 meV per Mn higher. The list leaves out further states, from +1.1 up.", "Calculated moments can open a gap as narrow as this crystal's in one that is really a metal, as r²SCAN's do in TaSe₂, though a real gap may also be wider."]}}